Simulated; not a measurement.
{"formula": "SrMoO3", "space_group": "C2/m", "property": "core-level binding energy in X-ray photoemission", "of": {"line": "Sr 3d5/2"}, "method": {"name": "r²SCAN+U (U = 2.7 eV on Mo) without the valence electrons' spin–orbit coupling, with a core electron taken out of one atom in a supercell of 80 atoms, and the valence electrons relaxed (ΔSCF)", "program": "dft", "known_error": "We have set no line with a U against a measurement. Without one, r²SCAN's own energies in crystals with a gap were usually too high, by up to 1.3 eV for a 1s line and 3.8 for others."}, "notes": ["The spins were started in the crystal's antiferromagnetic order.", "Counted from the valence band's top, an energy tells as much of that top as of the atom's charge, and a spectrum that is counted from the Fermi level would lie higher.", "The energies are the calculation's own, with no measured line to set their scale. In the supercell, the DFT code's search for a lower state of the electrons was off. Satellites, vibrations and surfaces are left out.", "The remaining notes are on the crystal's structure and ground state.", "The gap in r²SCAN+U may be too narrow, but a U on Mo or W can also open a gap in a crystal that is really a metal.", "r²SCAN+U can choose the wrong magnetic order, or give one to a crystal that really has none.", "With a U, an order of the d orbitals can distort a crystal far more than it really does."], "caution": "The crystal's structure or ground state is in some doubt; see the notes after the results.", "structure": {"cell": {"a": 7.874, "b": 8.086, "c": 5.596, "beta": 133.94}, "sites": [["Sr", "4i", 0.2489, 0, 0.4986], ["Mo", "4e", 0.25, 0.25, 0], ["O", "4g", 0, 0.2223, 0], ["O", "4h", 0, 0.2142, 0.5], ["O", "4i", 0.3062, 0, 0.0582]], "relaxed_in": "r²SCAN+U (U = 2.7 eV on Mo)", "starting_structure": "a calculated one from the Materials Project"}, "values": {"binding_energy_from_the_valence_band_top_eV": 133.47, "counted_from": "the valence band's top"}, "ground_state": {"method": "r²SCAN+U", "program": "dft", "energy_above_hull_meV_per_atom": 9, "magnetic_order": "antiferromagnetic"}, "notes_on_the_results": {"notes": ["The hole leaves the supercell charged. The DFT code adds 0.25 eV for its periodic images, with the electrons' permittivity of 6.4 to 13.2 that it gives in PBEsol+U.", "The remaining notes are on the crystal's structure and ground state.", "The crystal's relaxation began in space group Imma with 10 atoms in the primitive cell, and didn't keep that symmetry.", "The crystal lies 9 meV per atom above another structure of this formula, one from the Materials Project in space group P-1.", "Against the structure on which the magnetic orders were first compared, the lowest one's relaxation strains the crystal by up to 1.3% and shifts atoms by up to 0.09 Å."]}, "run_times": {"this_property": ["r²SCAN+U single point (20 atoms, 32 k-points, spin-polarised): 12 s on 4 vCPUs (AMD EPYC).", "r²SCAN+U single point (20 atoms, 96 k-points, spin-polarised): 12 s on 16 vCPUs (AMD EPYC).", "PBEsol+U DFPT permittivity and Born charges with their ground state (20 atoms, 147 k-points, 600-point k-mesh for the field's response in a reduced basis, spin-polarised): 4.2 min on 32 vCPUs (AMD EPYC).", "pydefect, image-charge correction: 1 s on 4 vCPUs (Intel Xeon).", "r²SCAN+U ΔSCF core-level binding energy from a ground state and a core-hole run (80 atoms, 2×2×2 k-mesh, spin-polarised): 3.6 min on 16 vCPUs (AMD EPYC).", "r²SCAN single point (20 atoms, 32 k-points, spin-polarised): 26 s on 4 vCPUs (AMD EPYC).", "r²SCAN ΔSCF core-level binding energy from a ground state and a core-hole run (40 atoms, 48 k-points, spin-polarised): 5.2 min on 16 vCPUs (AMD EPYC).", "Together these used 4.7 vCPU-hours."]}}